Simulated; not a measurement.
{"formula": "ThOSe", "space_group": "P4/nmm", "property": "electronic permittivity and Born charges", "method": {"name": "HSE06 perturbation theory, with the ions held, on the structure from r²SCAN", "program": "dft", "known_error": "In our tests of HSE06 on 19 crystals without moments, the electronic permittivity was typically 2% from the measured one, and at worst 35% too low."}, "notes": ["The indices and the reflectance, at normal incidence, hold well below the gap and above the vibrations, and the polarisability is by Clausius and Mossotti's relation. A single permittivity is a mean over directions, and the single index and the reflectance follow from the mean electronic permittivity. The principal indices are listed lowest first, and the birefringence is their spread.", "Tensors have x along a and y in the plane of a and b, and a Born tensor is that of the atom at its site's listed position, with a row for each direction of the field.", "The structure's stability wasn't tested in HSE06.", "The values leave out spin–orbit coupling.", "The remaining notes are on the crystal's structure and ground state.", "The gap in r²SCAN is typically 20 to 30% too narrow, by our tests.", "With spin–orbit coupling a gap in r²SCAN is usually too narrow, so it needn't be nearer the real one than the gap without."], "caution": "Some of these results are doubtful; see the notes after them.", "values": {"electronic_permittivity": 7.12, "refractive_index": 2.67, "principal_refractive_indices": [2.59, 2.707, 2.707], "birefringence": 0.117, "reflectance_below_the_gap": 0.207, "electronic_polarisability_Å3_per_formula_unit": 9.24, "electronic_permittivity_tensor": [[7.33, 0, 0], [0, 7.33, 0], [0, 0, 6.71]], "born_charges_e": [{"site": "Th", "mean": 5.79, "tensor": [[5.78, 0, 0], [0, 5.78, 0], [0, 0, 5.8]]}, {"site": "O", "mean": -3.34, "tensor": [[-3.09, 0, 0], [0, -3.09, 0], [0, 0, -3.82]]}, {"site": "Se", "mean": -2.45, "tensor": [[-2.69, 0, 0], [0, -2.69, 0], [0, 0, -1.98]]}]}, "structure": {"origin_choice": 2, "cell": {"a": 4.038, "c": 7.071}, "sites": [["Th", "2c", 0.25, 0.25, 0.1876], ["O", "2a", 0.75, 0.25, 0], ["Se", "2c", 0.25, 0.25, 0.6384]], "relaxed_in": "r²SCAN", "starting_structure": "a measured one from the Crystallography Open Database"}, "ground_state": {"method": "r²SCAN", "program": "dft", "energy_above_hull_meV_per_atom": 0, "magnetic_order": "none"}, "notes_on_the_results": {"notes": ["Where the gap without exact exchange is narrow or closed, as it is here, HSE06's electronic permittivity can be far off."]}, "run_times": {"this_property": ["HSE06 single point (6 atoms, 64 k-points): 24 s on 16 vCPUs (Intel Xeon).", "HSE06 DFPT permittivity and Born charges with their ground state (6 atoms, 64 k-points, 64-point k-mesh for the field's response in a reduced basis, 448-point k-mesh for the sum of the electric susceptibility, 3×3×3 k-mesh for the exact exchange in that response): 5.5 min on 32 vCPUs (AMD EPYC).", "Together these used 3.0 vCPU-hours."]}}